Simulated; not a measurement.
{"formula": "BiCoIrO6", "space_group": "P4_2nm", "property": "orbital make-up of the electronic states", "method": {"name": "r²SCAN+U (U = 2.3 eV on Co), with Löwdin's projections of the states", "program": "our DFT code", "known_error": "In our tests on eleven compounds of Cr to Ni, VASP's U, which acts on other orbitals than our DFT code's, gave the d states 1 to 9 points more of the valence edge, in one made the lowest empty state another band's, and moved the d states' centre up by up to 0.4 eV and the anion's p down by up to 0.6 in the five where those were compared, while another choice of orbitals often changes a share by 10 to 60% of itself."}, "notes": ["Our DFT code projects the states on free atoms' orbitals, made orthogonal by Löwdin's method, and our own script averages over energy, so counts and shares are approximate.", "A shell's centre is the mean energy of the middle 80% of its filled states, over all its element's atoms, and its marks are the means around their 10% and 90% points. Its count includes its share of the bonds, so a formally empty shell has one too.", "What a shell has below the lowest energy that is counted, as in the 2s bands of N, O and F, is left out, so its count can be short.", "Energies are from the valence-band top, and states are counted down to −12 eV, or −17 for Bi 6s. A shell may have gaps between its marks, so its centre is a mean and needn't be a level. Weight in a distant band can pull a mark far out, and the centre too.", "The U lowers the filled states of the shell that it acts on and raises the empty ones, so these figures depend on its size.", "The shares of the highest filled and the lowest empty state are means over any states that are degenerate with them. Those within 0.3 eV can differ, since a flatter band nearby can outweigh that state.", "The rest of the states lies in shells that aren't named, such as most elements' outer s, or in no orbital, as between the atoms. Most metals' empty p shells aren't projected on, so their neighbours' counts and shares take in part of that weight.", "These states are calculated without spin–orbit coupling, which would split Bi 6p and Ir 5d.", "The remaining notes are on the crystal's structure and ground state.", "The magnetic orders were compared without spin–orbit coupling, which is strong on Ir, and can change which is lowest.", "r²SCAN+U can choose the wrong magnetic order, or give one to a crystal that really has none."], "caution": "The crystal's structure or ground state is in some doubt; see the notes after the results.", "values": {"filled_shells": {"Bi 6s": {"electrons_per_atom": 1.2, "centre_eV": -9.28, "lower_mark_eV": -10.4, "upper_mark_eV": -2.5}, "Bi 6p": {"electrons_per_atom": 1.1, "centre_eV": -5.11, "lower_mark_eV": -7.3, "upper_mark_eV": -1.8}, "Co 3d": {"electrons_per_atom": 7.1, "centre_eV": -2.77, "lower_mark_eV": -5.6, "upper_mark_eV": -0.6}, "Ir 5d": {"electrons_per_atom": 6.3, "centre_eV": -4.28, "lower_mark_eV": -7.1, "upper_mark_eV": -0.4}, "O 2p": {"electrons_per_atom": 4.9, "centre_eV": -3.61, "lower_mark_eV": -6.8, "upper_mark_eV": -1.1}}, "shares_within_0.3_eV_of_the_valence_band_top_percent": {"O 2p": 49, "Ir 5d": 27, "Co 3d": 20, "Bi 6p": 1, "the rest": 2}, "shares_within_0.3_eV_of_the_conduction_band_bottom_percent": {"O 2p": 47, "Ir 5d": 40, "Bi 6s": 5, "Co 3d": 4, "Bi 6p": 1, "the rest": 4}, "shares_of_the_highest_filled_state_percent": {"O 2p": 49, "Co 3d": 27, "Ir 5d": 23, "the rest": 1}, "shares_of_the_lowest_empty_state_percent": {"O 2p": 47, "Bi 6s": 26, "Ir 5d": 13, "Co 3d": 5, "Bi 6p": 1, "the rest": 9}}, "structure": {"cell": {"a": 4.684, "c": 9.66}, "sites": [["Bi", "2a", 0, 0, 0], ["Co", "2a", 0, 0, 0.3309], ["Ir", "2a", 0, 0, 0.6679], ["O", "4c", 0.1796, 0.1796, 0.5051], ["O", "4c", 0.1938, 0.1938, 0.8187], ["O", "4c", 0.2091, 0.2091, 0.1714]], "relaxed_in": "r²SCAN+U (U = 2.3 eV on Co)", "starting_structure": "a calculated one from the Alexandria database"}, "ground_state": {"method": "r²SCAN+U", "program": "our DFT code", "energy_above_hull_meV_per_atom": 23, "magnetic_order": "antiferromagnetic"}, "notes_on_the_results": {"notes": ["The remaining notes are on the crystal's structure and ground state.", "The electrons with a U may settle in several states, and this is the lowest that a search found in this cell.", "The ground state's band edges weren't searched for again with spin–orbit coupling, so its gap with that may be too wide.", "The crystal has moments on Ir, which has no U, and in our tests on such compounds so narrow a gap in r²SCAN+U was typically a seventh of HSE06's."]}, "run_times": {"this_property": ["Our DFT code, r²SCAN+U single point with density of states (36 atoms, 5×5×5 k-mesh, 9×9×9 k-mesh for the density of states, spin-polarised): 4.4 min on 16 vCPUs (AMD EPYC)."]}}